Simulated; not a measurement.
{"property": "binding energies and charge levels of a defect pair", "host": "4H-SiC", "formula": "SiC", "space_group": "P6_3mc", "defect": "B on a site of C next to B on a site of C", "symbol": "B_C–B_C", "method": "The defects' values and the gaps are calculated by DFT, and not measured. The main ones are the hybrid HSE06's, with r²SCAN's beside them where those were obtained. The program is the DFT code, a plane-wave PAW code, at 420 eV, with one mean-value k-point in each supercell. In every functional the cell is held at r²SCAN's lattice, and the host's sites and the distances between them are r²SCAN's. At each charge r²SCAN relaxed many starts in the small cell (sites, bonds made or broken, spins and random moves), and the best of those in the main cell. HSE06 then relaxed the best few at the charges that might be stable, with further starts where a carrier might settle on one atom. In the main cell the lowest states' energies add r²SCAN's change from that k-point to a 2×2×2 mesh. Charged cells have Kumagai and Oba's correction (Phys. Rev. B 89, 195205), by our own code, with the static permittivity. Band edges are the perfect crystal's in the same functional, a hybrid's from a coarse mesh plus r²SCAN's change to a fine one, and they aren't shifted to the measured gap. As a check of the size, r²SCAN's lowest structures were relaxed again in the large cell. There is no spin–orbit coupling, dispersion term or vibrational energy. Each run's spin is collinear and fixed. Open shells with no net spin were tried only on dangling bonds in a covalent crystal, or where some moments had turned over by themselves. Holes on separate anions were mostly tried only with parallel spins, so their net spin is undecided.", "known_error": "Against 60 measured levels of pairs, most of them in Si and none a deep one in an oxide, this method's HSE06 missed by 0.09 eV on average and by at most 0.42, so close levels or spins may be in the wrong order, and 14 of the 60 came out metastable or at or beyond a band's edge. Against 18 measured binding energies HSE06 missed by 0.21 eV on average and by at most 0.74, nearly always binding too strongly. Other functionals' values weren't checked against measurements. Levels in wide-gap oxides and nitrides are probably less sure, since they move with the share of exact exchange. The large cell moved about 95% of r²SCAN's levels and bindings by 0.09 eV or less, though it tends to move a layered host's further. Searching 61 defects again, with three times the random moves, found a lower state in HSE06 for 5 of them, by 0.2 to 0.5 eV, and at 7 of 183 stable charges.", "definitions": "The two parts are nearest neighbours of their kinds of site, and an interstitial lies beside its partner or on an atom beside it. A binding energy is the separate parts' energy less the pair's, so it's positive where they attract. At a fixed charge the parts share it in the cheapest way that their counted states allow, which may leave a hole (h⁺) or an electron (e⁻) to the crystal. At a given Fermi level each has its own stable charge, and electrons come and go at that level. A neutral defect is the lowest of its neutral state and its charged ones with their carriers given to the crystal, at the band's edge or self-trapped. Each charge has the lowest sites, shape and spin that were found for it, so a level may join states on unlike sites. Levels are thermodynamic. Stable charges, structures and unlabelled values are HSE06's. A level at or just beyond an edge is of a localised state, and may lie inside the real gap, above all where HSE06's is too narrow. Another functional's values are for the same charges, from its own valence band, and may lie outside its own gap. They're left out where no such state was obtained in it, or its lowest isn't counted. A state isn't counted if a carrier has over 30% of its weight spread on the far half of the atoms, so shallow, hydrogen-like levels are missing, and such a donor or acceptor shows as charged across the gap. Nor is one in which the host breaks down at an extreme charge, by joining its anions with more holes than the parts bring or by further atoms leaving their sites, though most that have a milder charge's shape do count, as do most pairs with v_O at +2. Such states weren't searched in full. A state's energy is its cell's less the perfect cell's, with its electrons exchanged at the valence band's top and no reservoir for its atoms. Its nearest atoms are in Å from its middle. An atom's moment is the spin in its share of the cell, which can be a neighbour's dangling bond's. A small v is a vacancy.", "notes_with_values_in_HSE06_unless_they_name_another_method": ["Some of these results are doubtful; see the notes after them."], "band_gap_eV": {"HSE06": 3.14, "r2SCAN": 2.6}, "binding_energies": {"at_fixed_charge": [{"reaction": "B_C(0) + B_C(+1) → B_C–B_C(+1)", "binding_eV": {"HSE06": 0.94, "r2SCAN": 0.83, "r2SCAN_in_the_large_cell": 0.88}}, {"reaction": "B_C(0) + B_C(0) → B_C–B_C(0)", "binding_eV": {"HSE06": 1.01, "r2SCAN": 0.84, "r2SCAN_in_the_large_cell": 0.91}}, {"reaction": "B_C(-1) + B_C(0) → B_C–B_C(-1)", "binding_eV": {"HSE06": 0.52, "r2SCAN": 0.47, "r2SCAN_in_the_large_cell": 0.51}}, {"reaction": "B_C(-1) + B_C(-1) → B_C–B_C(-2)", "binding_eV": {"HSE06": -0.47, "r2SCAN": -0.47, "r2SCAN_in_the_large_cell": -0.46}}], "by_fermi_level_in_HSE06": [{"fermi_level": "the valence band's top", "reaction": "B_C(+1) + B_C(+1) + e⁻ → B_C–B_C(+1)", "binding_eV": {"HSE06": 0.84}}, {"fermi_level": "mid-gap", "reaction": "B_C(-1) + B_C(-1) → B_C–B_C(-1) + e⁻", "binding_eV": {"HSE06": -0.46}}, {"fermi_level": "the conduction band's bottom", "reaction": "B_C(-1) + B_C(-1) → B_C–B_C(-2)", "binding_eV": {"HSE06": -0.47}}], "between_neutral_defects_in_HSE06": {"binding_eV": {"HSE06": 1.01}, "with_their_carriers_in_the_crystal": []}}, "stable_charges_in_HSE06": [1, 0, -1, -2], "charge_transition_levels": [{"transition": "(+1/0)", "above_valence_band_eV": {"HSE06": 0.03, "r2SCAN": -0.11, "r2SCAN_in_the_large_cell": -0.07}, "below_conduction_band_in_HSE06_eV": 3.11}, {"transition": "(0/-1)", "above_valence_band_eV": {"HSE06": 1.09, "r2SCAN": 0.72, "r2SCAN_in_the_large_cell": 0.72}, "below_conduction_band_in_HSE06_eV": 2.05}, {"transition": "(-1/-2)", "above_valence_band_eV": {"HSE06": 1.58, "r2SCAN": 1.28, "r2SCAN_in_the_large_cell": 1.28}, "below_conduction_band_in_HSE06_eV": 1.56}], "levels_at_or_just_beyond_an_edge_in_HSE06": [{"transition": "(+4/+1)", "above_valence_band_eV": {"HSE06": -0.05, "r2SCAN": -0.6, "r2SCAN_in_the_large_cell": -0.61}, "below_conduction_band_in_HSE06_eV": 3.19}], "parts_alone": {"B_C": {"stable_charges_in_HSE06": [1, 0, -1], "charge_transition_levels": [{"transition": "(+1/0)", "above_valence_band_eV": {"HSE06": 0.09, "r2SCAN": -0.1, "r2SCAN_in_the_large_cell": -0.04}, "below_conduction_band_in_HSE06_eV": 3.05}, {"transition": "(0/-1)", "above_valence_band_eV": {"HSE06": 0.6, "r2SCAN": 0.34, "r2SCAN_in_the_large_cell": 0.31}, "below_conduction_band_in_HSE06_eV": 2.54}]}}, "states": [{"method": "HSE06, with r²SCAN's change to the finer mesh in its energy", "charge": 4, "stable_for_fermi_levels_eV": null, "net_spin_μB": 0, "structure": "One B lies on a 4-fold site of C, with 1 B at 1.65 Å and 4 Si at 1.98 to 2.00 Å. One B lies between the sites, with 1 B at 1.65 Å, 2 C at 1.65 Å and 3 Si at 2.12 to 2.15 Å. A 4-fold site of C is empty, 3.14 Å from the B and 4.26 Å from the B. Those two atoms are 1.65 Å apart.", "energy_eV": {"HSE06": 194.413}, "of_which_Kumagai_Oba_correction_eV": 2.34}, {"method": "HSE06, with r²SCAN's change to the finer mesh in its energy", "charge": 3, "stable_for_fermi_levels_eV": null, "net_spin_μB": 1, "structure": "One B lies on a 4-fold site of C, with 1 B at 1.72 Å and 4 Si at 1.91 to 2.05 Å. One B lies between the sites, with 1 B at 1.72 Å, 1 C at 1.75 Å and 3 Si at 2.07 to 2.26 Å. A 4-fold site of C is empty, 2.95 Å from the B and 1.63 Å from the B. Those two atoms are 1.72 Å apart. Its largest moments, in μB, are 0.33 on B and 0.12 on Si.", "energy_eV": {"HSE06": 194.663}, "of_which_Kumagai_Oba_correction_eV": 1.375}, {"method": "HSE06, with r²SCAN's change to the finer mesh in its energy", "charge": 2, "stable_for_fermi_levels_eV": null, "net_spin_μB": 0, "structure": "One B lies on a 4-fold site of C, with 1 B at 1.85 Å and 4 Si at 1.91 to 2.06 Å. One B lies between the sites, with 1 B at 1.85 Å, 1 C at 1.93 Å and 4 Si at 2.01 to 2.48 Å. A 4-fold site of C is empty, 2.91 Å from the B and 1.35 Å from the B. Those two atoms are 1.85 Å apart.", "energy_eV": {"HSE06": 194.491}, "of_which_Kumagai_Oba_correction_eV": 0.587}, {"method": "HSE06, with r²SCAN's change to the finer mesh in its energy", "charge": 1, "stable_for_fermi_levels_eV": [0.0, 0.03], "net_spin_μB": 1, "structure": "One B lies on a 4-fold site of C, with 4 Si at 1.94 to 2.14 Å. One B lies on a 4-fold site of C, with 4 Si at 1.94 to 2.13 Å. Those two atoms are 2.66 Å apart. Its largest moments, in μB, are 0.14 on B and 0.11 on B.", "energy_eV": {"HSE06": 194.251}, "of_which_Kumagai_Oba_correction_eV": 0.128, "nearest_atoms": ["B -1.33 0.00 0.00", "B 1.33 0.00 0.00", "Si -1.51 -0.07 -1.93", "Si 1.51 -0.07 -1.93", "Si -1.53 1.79 0.75", "Si 1.54 1.80 0.75", "Si -0.01 -1.17 0.87", "Si 3.06 -1.00 0.75", "Si -3.05 -1.02 0.74"], "next_state_found": {"method": "HSE06, with r²SCAN's change to the finer mesh in its energy", "higher_by_eV": {"HSE06": 0.15}, "net_spin_μB": 1, "structure": "One B lies on a 4-fold site of C, with 4 Si at 1.94 to 2.15 Å. One B lies on a 4-fold site of C, with 4 Si at 1.93 to 2.17 Å. Those two atoms are 2.63 Å apart. Its largest moments, in μB, are 0.14 on B and 0.11 on B."}}, {"method": "HSE06, with r²SCAN's change to the finer mesh in its energy", "charge": 0, "stable_for_fermi_levels_eV": [0.03, 1.09], "net_spin_μB": 0, "structure": "One B lies on a 4-fold site of C, with 4 Si at 1.93 to 2.08 Å. One B lies on a 4-fold site of C, with 4 Si at 1.94 to 2.09 Å. Those two atoms are 2.69 Å apart.", "energy_eV": {"HSE06": 194.278}, "of_which_Kumagai_Oba_correction_eV": 0, "nearest_atoms": ["B -0.67 -1.16 0.00", "B 0.67 1.16 0.00", "Si 0.80 -2.19 0.71", "Si 2.31 0.41 0.71", "Si 0.70 1.34 -1.93", "Si -0.81 -1.27 -1.93", "Si -1.02 0.59 0.84", "Si -2.39 -2.10 0.71", "Si 0.64 3.12 0.72"], "next_state_found": {"method": "HSE06, with r²SCAN's change to the finer mesh in its energy", "higher_by_eV": {"HSE06": 0.13}, "net_spin_μB": 0, "structure": "One B lies on a 4-fold site of C, with 4 Si at 1.94 to 2.10 Å. One B lies on a 4-fold site of C, with 4 Si at 1.93 to 2.11 Å. Those two atoms are 2.65 Å apart."}}, {"method": "HSE06, with r²SCAN's change to the finer mesh in its energy", "charge": -1, "stable_for_fermi_levels_eV": [1.09, 1.58], "net_spin_μB": 1, "structure": "One B lies on a 4-fold site of C, with 4 Si at 1.92 to 1.96 Å. One B lies on a 4-fold site of C, with 4 Si at 1.92 to 1.96 Å. Those two atoms are 3.01 Å apart. Its largest moments, in μB, are 0.24 on B, 0.23 on B and 0.11 on Si.", "energy_eV": {"HSE06": 195.366}, "of_which_Kumagai_Oba_correction_eV": 0.18, "nearest_atoms": ["B -0.75 -1.30 0.00", "B 0.75 1.30 0.00", "Si 0.80 -2.21 0.67", "Si 2.32 0.42 0.67", "Si 0.74 1.33 -1.92", "Si -0.78 -1.31 -1.93", "Si 0.71 3.14 0.67", "Si -2.37 -2.18 0.67", "Si -0.89 0.52 0.73"], "next_state_found": {"method": "HSE06, with r²SCAN's change to the finer mesh in its energy", "higher_by_eV": {"HSE06": 0.09}, "net_spin_μB": 1, "structure": "One B lies on a 4-fold site of C, with 4 Si at 1.92 to 1.96 Å. One B lies on a 4-fold site of C, with 4 Si at 1.92 to 1.96 Å. Those two atoms are 3.00 Å apart. Its largest moments, in μB, are 0.24 on B, 0.24 on B and 0.11 on Si."}}, {"method": "HSE06, with r²SCAN's change to the finer mesh in its energy", "charge": -2, "stable_for_fermi_levels_eV": [1.58, 3.14], "net_spin_μB": 0, "structure": "One B lies on a 4-fold site of C, with 4 Si at 1.89 to 1.92 Å. One B lies on a 4-fold site of C, with 4 Si at 1.89 to 1.92 Å. Those two atoms are 3.13 Å apart.", "energy_eV": {"HSE06": 196.948}, "of_which_Kumagai_Oba_correction_eV": 0.682, "nearest_atoms": ["B -1.56 0.00 0.00", "B 1.56 0.00 0.00", "Si 3.11 -0.89 0.63", "Si -3.11 -0.90 0.63", "Si 1.53 1.80 0.63", "Si -1.53 1.80 0.63", "Si -1.53 0.00 -1.91", "Si 1.53 0.01 -1.91", "Si 0.00 -0.91 0.64"], "next_state_found": {"method": "HSE06, with r²SCAN's change to the finer mesh in its energy", "higher_by_eV": {"HSE06": 0.07}, "net_spin_μB": 0, "structure": "One B lies on a 4-fold site of C, with 4 Si at 1.89 to 1.93 Å. One B lies on a 4-fold site of C, with 4 Si at 1.90 to 1.92 Å. Those two atoms are 3.13 Å apart."}}], "search": {"charges_tried": [-4, -3, -2, -1, 0, 1, 2, 3, 4, 5, 6], "r2SCAN_relaxations_in_the_small_cell": 672, "r2SCAN_relaxations_in_the_main_cell": 63, "HSE06_relaxations": 35}, "host_crystal": {"lattice": "relaxed in r²SCAN", "primitive_cell_Å": ["3.0775 0.0000 0.0000", "-1.5388 2.6652 0.0000", "0.0000 0.0000 10.0765"], "atoms_Å": ["Si 0.0000 0.0000 10.0762", "Si 0.0000 0.0000 5.0380", "Si 0.0000 1.7768 2.5194", "Si 1.5388 0.8884 7.5577", "C 0.0000 0.0000 1.8885", "C 0.0000 0.0000 6.9268", "C 0.0000 1.7768 4.4143", "C 1.5388 0.8884 9.4526"], "static_permittivity_in_r2SCAN_xx_yy_zz": [9.7, 9.7, 10.4], "supercells": {"small": {"atoms": 96, "nearest_image_Å": 10.7}, "main": {"atoms": 160, "nearest_image_Å": 12.3, "matrix": [[0, 4, 0], [2, -1, -1], [-5, -2, 0]], "k_point": [0.188, 0.145, 0.25]}, "large": {"atoms": 320, "nearest_image_Å": 15.9}}}, "notes_on_the_results": {"notes_with_values_in_HSE06_unless_they_name_another_method": ["B_C–B_C(+4) fits a point charge poorly, so its correction may be off by 0.2 eV, by a rough estimate."]}, "run_times": ["search of many r²SCAN relaxations, four at a time, in the small cell, 13 runs (96 atoms): 681 to 1,237 s each on 16 vCPUs (AMD EPYC, Intel Xeon).", "r²SCAN relaxation, in the main cell, 64 runs: 27 to 109 s each on 8 vCPUs (AMD EPYC, Intel Xeon).", "HSE06 band edges, in the primitive cell (8 atoms): 8 s on 32 vCPUs (AMD EPYC).", "r²SCAN band edges, in the primitive cell, 2 runs (8 atoms): 6 to 10 s each on 32 vCPUs (AMD EPYC).", "HSE06 relaxation, in the main cell, 36 runs: 5 to 15 s each on one H100.", "r²SCAN single point, in the main cell on 2×2×2 k-points, 49 runs: 33 to 137 s each on 16 vCPUs (AMD EPYC, Intel Xeon).", "r²SCAN single point, in the main cell, 20 runs: 20 to 48 s each on 8 vCPUs (AMD EPYC).", "r²SCAN relaxation, in the large cell: 31 s on 32 vCPUs (AMD EPYC).", "r²SCAN relaxation, in the large cell, 5 runs: 4 to 7 s each on one H100."]}